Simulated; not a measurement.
{"formula": "CsB3O5", "space_group": "P2_12_12_1", "property": "the gap and the moments in a hybrid functional", "method": {"name": "a hybrid functional, starting from the crystal as relaxed in r²SCAN", "program": "dft", "settings": {"hybrid": "r2SCAN0"}, "run_in": "r²SCAN0", "as_run": ["The DFT code calculated the crystal as relaxed in r²SCAN, with no atom moved, in r²SCAN0, which has 25% exact exchange at every range, with the rest of exchange and correlation from r²SCAN."], "in_general": "Bands and any moments are made self-consistent in the hybrid from the ground state's magnetic order, with atoms held and without spin–orbit coupling. The less a crystal screens, the more exact exchange it needs. In our tests against 125 nonmagnetic solids' measured gaps, HSE06 was mostly nearer where PBE0 gave under 5 eV, which averaged 0.5 too wide. PBE0 was nearer above. Beyond 6.5 eV both fell short. The DFT code gives the levels and the moments, and our own scripts find the band edges among them."}, "notes": ["The DFT code calculated the crystal as relaxed in r²SCAN, with no atom moved, in r²SCAN0, which has 25% exact exchange at every range, with the rest of exchange and correlation from r²SCAN."], "structure": {"cell": {"a": 6.047, "b": 8.48, "c": 9.599}, "sites": [["Cs", "4a", 0.0072, 0.2359, 0.1326], ["B", "4a", 0.0306, 0.9255, 0.8038], ["B", "4a", 0.071, 0.1472, 0.6445], ["B", "4a", 0.2364, 0.6275, 0.033], ["O", "4a", 0.0447, 0.7697, 0.7745], ["O", "4a", 0.0891, 0.5619, 0.944], ["O", "4a", 0.1277, 0.4804, 0.6026], ["O", "4a", 0.1682, 0.03, 0.7387], ["O", "4a", 0.2502, 0.2159, 0.5608]], "relaxed_in": "r²SCAN", "starting_structure": "a measured one from the Crystallography Open Database"}, "values": {"band_gap_by_r²SCAN0_in_eV": 8.29}, "notes_on_the_results": {"notes": ["Band gap (r²SCAN0): 8.29 eV, indirect, from a point near k = (0, 0.23, 0) to Γ. At their nearest, the two edges' k-points lie 0.17 Å⁻¹ apart. The least direct gap is 8.32 eV, at Γ. r²SCAN's own gap is 6.13 eV, and its least direct gap is 6.15 eV. Here k is in the reciprocal axes of the conventional cell."]}, "run_times": {"this_calculation": ["r²SCAN0 single point with band energies (36 atoms, 12 k-points, bands at 7 k-points): 44 s on 16 vCPUs (AMD EPYC)."]}}